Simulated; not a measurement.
{"formula": "LaScNi2P2", "space_group": "P-3m1", "property": "Bader charges", "method": {"name": "r²SCAN, with Bader's analysis of the density", "program": "our DFT code", "known_error": "In our tests on over 100 crystals, our DFT code's and VASP's mean charges of an element differed by 0.01 e in the median, and by about 0.3 e at most, in perchlorates, where our DFT code's match a calculation with all the electrons."}, "notes": ["A Bader charge is not an oxidation state: in a salt it's usually smaller, and in an alloy it also counts how the atoms share the space.", "Our own script averages the atoms' charges, and gives any maximum of the density on a bond between two like atoms of a non-metal or metalloid to those atoms.", "Electrons between the atoms, as in an electride, count as an atom's unless the density has a maximum there."], "structure": {"cell": {"a": 3.905, "c": 7.602}, "sites": [["La", "1a", 0, 0, 0], ["Sc", "1b", 0, 0, 0.5], ["Ni", "2d", "1/3", "2/3", 0.2813], ["P", "2d", "1/3", "2/3", 0.7218]], "relaxed_in": "r²SCAN", "starting_structure": "a calculated one from the Alexandria database"}, "values": {"mean_charges_e": {"La": 1.51, "Sc": 1.66, "Ni": -0.36, "P": -1.23}, "mean_basin_volumes_Å3": {"La": 20.8, "Sc": 10.4, "Ni": 14.4, "P": 20.2}}, "ground_state": {"method": "r²SCAN", "program": "our DFT code", "energy_above_hull_meV_per_atom": 22, "magnetic_order": "none"}, "run_times": {"this_property": ["Our DFT code, r²SCAN single point with Bader charges (6 atoms, 1,125 k-points): 21 s on 4 vCPUs (AMD EPYC)."]}}